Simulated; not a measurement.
{"material": "amorphous SiO₂/largely crystalline HfO₂ with an oxide layer of 75% V and 25% Nb", "family": "dipole layers between amorphous silica and largely crystalline hafnia", "design": {"dopant": "V", "codopant": "Nb", "share": 25}, "added_cations_1e14_per_cm2": {"Nb": 1.81, "V": 5.44}, "method": "Learned potentials made this structure. NEP89 quenched the two films, and PET-MAD relaxed them, and then, with every mass set to 25 u, melted the middle of the stack at 5000 K, held it at 3200 K for 4.5 ps, cooled it to 1400 K in 9 ps and then to 100 K, and relaxed it. r²SCAN at 500 eV (PAW, Γ point, dipole correction) then relaxed it for up to 12 steps, towards 0.12 eV/Å. Atoms tagged 0 stayed where the potentials put them, and those tagged 2 moved as one body. The undoped stacks' and crystalline oxides' values were calculated beforehand in the DFT code, with the same PAW files. A threshold shift is the vacuum step of a blank, which is the same stack with a layer of HfO₂, less this stack's.", "check_against_measurements": "This method missed its check: for six elements, differences between mean shifts were 0.32 V off, where 0.25 was allowed and predicting no change gives 0.44. That supports a large change's direction, and not its size. The other quantities are unchecked. No measured shift was compared for Nb. No measured shift was compared for V.", "limits": "There is no silicon channel, gate metal or fixed charge, and the layer was put at the interface by hand. The potentials have no explicit long-range electrostatics. PET-MAD's energies favour large dipoles more than r²SCAN's do, so it probably exaggerates differences between layers. The slab's free faces can set its gap. The melt's height is fixed by an assumed volume for each oxide, which the added thickness mostly repeats.", "note": "This is one small glass. Its step scatters from glass to glass by 0.6 to 1.2 V, depending on the layer, so only the mean of many is a prediction. A state's shares are as the DFT code divides it among the atoms, and another division would give other shares.", "zero_of_the_shifts": "The blank only adds HfO₂ to HfO₂, which should shift nothing, yet its vacuum step lies 0.26 ± 0.05 V from that of the stack with no layer, for an unknown cause. So the zero of these shifts is unsure by about that much, and those from the blank were mostly more negative than the measured ones.", "threshold_shift_of_all_cells_V": {"mean": -0.271, "standard_error": 0.072, "cells": 125, "mean_from_the_stack_with_no_layer": -0.012}, "r2SCAN": {"vacuum_step_hafnia_less_silica_eV": -1.913, "slab_gap_eV": 2.083, "highest_filled_state_shares": {"O": 0.95, "Si": 0.03, "Hf": 0.0, "V": 0.01, "Nb": 0.01}, "lowest_empty_state_shares": {"O": 0.26, "Si": 0.01, "Hf": 0.01, "V": 0.72, "Nb": 0.0}, "threshold_shift_V": 0.938, "largest_force_left_eV_per_angstrom": 0.167, "dopants": {"Nb": {"effective_coordination_number": 4.82, "oxygen_bond_angstrom": 1.924, "share_of_its_oxygens_on_Si": 0.4, "share_of_its_oxygens_on_Hf": 0.2}, "V": {"effective_coordination_number": 4.06, "oxygen_bond_angstrom": 1.723, "share_of_its_oxygens_on_Si": 0.13, "share_of_its_oxygens_on_Hf": 0.52}}, "Si_O_Si_bridges": 44, "oxygens_on_one_Si": 8, "O_O_bonds": 0}, "structure_from_the_learned_potentials": {"cell_angstrom": [10.5, 10.5, 30.0], "elements": "O O O O O O Si O Si Si Si O O O O O Si Si Si O O O O O O Si Si Si O O O Si O O O O Si O O O O Si O O O O Si Si O O Si Si O O Si O O O O O Si Si Si Si O O O Si O O O Si O O Hf O O Hf O Hf O O O Hf O Hf O O O O Hf O Hf Hf Hf Hf O O O O O O Hf O O O Hf O Hf O O O O Hf O O Hf Hf O O O Hf O O Hf O Hf O O O Hf Hf O O O Hf Hf O O O O Hf O O O O V V O O O O O O Nb O Nb O V O O V V O O O O O O O O V", "tags": "1011100110110100010100100110001000010111100100001000111100111110010101012111221222212211122121112112112221111211222212122112211221112212211122211111111111111111111111111111", "positions_angstrom": [[8.018, 2.631, 9.999], [5.072, 6.774, 6.534], [4.912, 6.784, 10.117], [8.505, 4.695, 11.945], [1.381, 8.417, 11.815], [7.881, 7.636, 6.196], [1.552, 8.604, 6.539], [6.791, 8.382, 11.0], [3.961, 5.477, 9.956], [4.148, 9.952, 6.372], [7.128, 9.912, 11.341], [2.842, 5.622, 11.225], [2.979, 3.093, 6.441], [4.097, 2.033, 12.13], [3.766, 5.393, 8.264], [9.77, 1.144, 8.628], [4.413, 2.364, 6.672], [3.448, 6.187, 15.678], [8.202, 1.289, 9.032], [4.682, 4.076, 10.395], [1.189, 4.68, 8.023], [5.832, 3.13, 6.364], [2.018, 9.914, 16.611], [2.469, 7.542, 7.404], [9.342, 5.638, 5.475], [0.445, 8.061, 10.527], [4.212, 0.471, 11.826], [9.357, 4.074, 5.922], [6.7, 7.83, 8.388], [0.802, 9.751, 7.402], [1.113, 6.86, 9.664], [0.252, 5.694, 8.884], [4.373, 0.968, 5.824], [9.897, 6.681, 7.883], [2.63, 5.498, 5.94], [7.43, 6.046, 10.091], [3.447, 0.871, 8.826], [8.896, 2.174, 12.398], [0.332, 9.522, 9.779], [6.451, 3.147, 12.101], [9.558, 7.293, 11.088], [7.42, 2.819, 6.644], [1.883, 1.278, 8.642], [4.161, 4.339, 12.992], [0.444, 3.66, 5.834], [4.423, 2.023, 8.261], [1.805, 4.212, 6.566], [0.62, 0.262, 8.642], [4.908, 6.883, 15.617], [3.784, 10.035, 7.964], [9.432, 7.019, 6.343], [6.34, 7.835, 6.81], [3.122, 10.176, 12.753], [9.836, 4.922, 9.911], [6.428, 7.288, 9.88], [1.281, 4.387, 13.069], [8.34, 2.939, 5.236], [7.462, 1.465, 7.578], [2.84, 6.113, 14.149], [3.717, 0.33, 10.305], [4.883, 3.411, 11.88], [8.842, 5.828, 10.828], [2.753, 5.148, 12.824], [3.541, 6.37, 6.989], [8.438, 3.956, 7.32], [7.56, 0.091, 9.912], [2.795, 9.296, 5.666], [7.968, 3.187, 11.542], [5.598, 9.187, 6.246], [8.375, 10.078, 12.398], [0.24, 7.899, 5.8], [1.553, 9.81, 12.612], [7.837, 3.146, 22.746], [9.321, 6.808, 19.135], [2.689, 6.479, 20.612], [5.536, 10.088, 19.79], [7.836, 10.147, 22.746], [3.998, 1.392, 23.243], [8.288, 6.604, 16.41], [1.333, 6.641, 24.338], [7.88, 1.394, 24.703], [10.365, 6.643, 22.944], [10.364, 3.143, 22.946], [5.282, 4.851, 18.355], [2.628, 4.892, 24.714], [1.333, 3.141, 24.338], [1.571, 7.282, 19.067], [1.123, 9.868, 19.344], [8.757, 4.932, 20.98], [7.88, 4.893, 24.701], [6.587, 3.14, 24.333], [3.528, 8.379, 20.961], [9.25, 4.892, 23.23], [5.229, 1.665, 19.496], [2.369, 3.18, 17.269], [7.455, 10.034, 20.725], [0.187, 1.391, 24.759], [3.544, 8.818, 18.206], [4.744, 9.751, 15.604], [5.441, 1.39, 24.764], [9.103, 1.13, 21.044], [7.04, 8.525, 14.829], [1.333, 10.14, 24.339], [0.186, 4.893, 24.76], [2.587, 6.645, 22.757], [10.062, 3.109, 19.854], [2.431, 3.304, 20.618], [1.144, 5.137, 21.014], [10.407, 1.066, 19.272], [10.363, 10.141, 22.947], [1.404, 1.502, 20.654], [6.681, 1.465, 20.888], [5.111, 10.141, 22.951], [6.587, 6.64, 24.332], [2.628, 1.395, 24.715], [5.44, 8.39, 24.764], [5.265, 8.082, 19.256], [9.25, 1.392, 23.231], [9.169, 4.288, 15.002], [2.585, 3.146, 22.755], [7.838, 6.645, 22.746], [7.906, 6.811, 20.647], [6.437, 8.169, 20.916], [2.628, 8.394, 24.712], [4.0, 8.391, 23.241], [8.938, 8.465, 21.164], [10.427, 4.969, 19.383], [5.44, 4.891, 24.764], [7.879, 8.393, 24.7], [4.085, 6.358, 19.097], [2.677, 10.351, 20.45], [8.082, 2.926, 20.489], [0.186, 8.39, 24.76], [5.111, 3.141, 22.951], [3.448, 0.744, 18.734], [6.587, 10.14, 24.333], [9.251, 8.391, 23.23], [1.757, 4.288, 18.866], [3.85, 1.591, 21.093], [0.945, 1.926, 17.805], [5.112, 6.64, 22.949], [3.998, 4.891, 23.242], [2.585, 10.147, 22.756], [3.764, 4.809, 21.152], [3.657, 4.874, 16.631], [6.553, 6.306, 19.156], [7.663, 0.615, 17.644], [8.146, 4.846, 16.444], [3.438, 1.858, 16.164], [0.227, 5.848, 17.285], [3.928, 3.258, 18.831], [2.406, 7.209, 16.466], [0.55, 9.826, 13.902], [6.37, 3.521, 19.451], [3.644, 0.18, 16.868], [5.928, 1.04, 17.62], [9.803, 0.647, 13.122], [8.772, 4.402, 17.884], [1.924, 8.32, 17.708], [8.383, 9.994, 18.88], [8.316, 0.467, 16.187], [5.836, 8.394, 15.849], [9.674, 7.091, 17.441], [6.491, 4.56, 16.636], [0.039, 8.496, 17.172], [8.424, 1.931, 18.486], [5.757, 0.017, 11.98], [0.698, 0.58, 11.864], [6.29, 8.521, 17.529], [0.089, 2.036, 14.349], [1.252, 3.975, 15.703], [0.258, 3.719, 14.429]]}, "structure_after_r2SCAN": {"cell_angstrom": [10.5, 10.5, 30.0], "elements": "O O O O O O Si O Si Si Si O O O O O Si Si Si O O O O O O Si Si Si O O O Si O O O O Si O O O O Si O O O O Si Si O O Si Si O O Si O O O O O Si Si Si Si O O O Si O O O Si O O Hf O O Hf O Hf O O O Hf O Hf O O O O Hf O Hf Hf Hf Hf O O O O O O Hf O O O Hf O Hf O O O O Hf O O Hf Hf O O O Hf O O Hf O Hf O O O Hf Hf O O O Hf Hf O O O O Hf O O O O V V O O O O O O Nb O Nb O V O O V V O O O O O O O O V", "tags": "1011100110110100010100100110001000010111100100001000111100111110010101012111221222212211122121112112112221111211222212122112211221112212211122211111111111111111111111111111", "positions_angstrom": [[8.085, 2.568, 10.088], [5.072, 6.774, 6.534], [5.027, 6.766, 10.09], [8.559, 4.717, 11.968], [1.48, 8.456, 11.755], [7.881, 7.636, 6.196], [1.552, 8.604, 6.539], [6.866, 8.386, 11.007], [4.109, 5.461, 9.873], [4.148, 9.952, 6.372], [7.157, 9.942, 11.266], [2.941, 5.686, 10.998], [2.979, 3.093, 6.441], [4.183, 2.082, 12.116], [3.766, 5.393, 8.264], [9.77, 1.144, 8.628], [4.413, 2.364, 6.672], [3.934, 6.638, 15.051], [8.202, 1.289, 9.032], [4.83, 4.069, 10.342], [1.189, 4.68, 8.023], [5.832, 3.13, 6.364], [2.75, 10.364, 15.903], [2.469, 7.542, 7.404], [9.342, 5.638, 5.475], [0.485, 8.079, 10.526], [4.242, 0.509, 11.815], [9.357, 4.074, 5.922], [6.7, 7.83, 8.388], [0.802, 9.751, 7.402], [1.106, 6.876, 9.638], [0.252, 5.694, 8.884], [4.373, 0.968, 5.824], [9.897, 6.681, 7.883], [2.63, 5.498, 5.94], [7.529, 6.067, 10.076], [3.447, 0.871, 8.826], [9.035, 2.277, 12.555], [0.322, 9.527, 9.766], [6.544, 3.152, 12.151], [9.629, 7.29, 11.141], [7.42, 2.819, 6.644], [1.883, 1.278, 8.642], [4.267, 4.466, 12.871], [0.444, 3.66, 5.834], [4.423, 2.023, 8.261], [1.805, 4.212, 6.566], [0.62, 0.262, 8.642], [5.328, 7.303, 14.548], [3.784, 10.035, 7.964], [9.432, 7.019, 6.343], [6.34, 7.835, 6.81], [3.169, 10.223, 12.757], [9.87, 4.912, 9.924], [6.522, 7.295, 9.883], [1.472, 4.465, 12.678], [8.34, 2.939, 5.236], [7.462, 1.465, 7.578], [2.96, 6.408, 13.759], [3.717, 0.364, 10.308], [4.999, 3.439, 11.848], [8.909, 5.838, 10.858], [2.896, 5.292, 12.569], [3.541, 6.37, 6.989], [8.438, 3.956, 7.32], [7.498, 0.058, 9.796], [2.795, 9.296, 5.666], [8.076, 3.176, 11.621], [5.598, 9.187, 6.246], [8.437, 10.214, 12.238], [0.24, 7.899, 5.8], [1.581, 9.86, 12.571], [8.776, 3.64, 21.981], [10.1, 7.265, 18.373], [3.515, 6.952, 19.906], [6.26, 10.592, 19.062], [8.775, 10.641, 21.982], [4.937, 1.886, 22.478], [9.142, 7.002, 15.644], [2.272, 7.135, 23.573], [8.819, 1.888, 23.938], [11.304, 7.137, 22.179], [11.303, 3.637, 22.181], [6.053, 5.376, 17.787], [3.566, 5.386, 23.949], [2.272, 3.635, 23.574], [2.268, 7.754, 18.502], [2.027, 10.324, 18.606], [9.678, 5.436, 20.258], [8.819, 5.388, 23.936], [7.526, 3.635, 23.568], [4.449, 8.84, 20.245], [10.189, 5.386, 22.466], [6.144, 2.184, 18.709], [3.258, 3.598, 16.513], [8.3, 10.524, 19.979], [1.126, 1.886, 23.994], [4.257, 9.455, 17.705], [5.531, 10.177, 14.922], [6.379, 1.885, 23.999], [9.978, 1.589, 20.224], [7.658, 8.626, 14.142], [2.272, 10.635, 23.574], [1.125, 5.387, 23.995], [3.525, 7.139, 21.992], [10.878, 3.573, 19.068], [3.371, 3.773, 19.867], [2.047, 5.547, 20.295], [11.389, 1.569, 18.538], [11.302, 10.636, 22.183], [2.378, 1.975, 19.863], [7.581, 1.941, 20.113], [6.05, 10.636, 22.186], [7.526, 7.135, 23.567], [3.566, 1.889, 23.95], [6.379, 8.885, 23.999], [6.038, 8.559, 18.619], [10.189, 1.886, 22.466], [9.592, 4.369, 14.626], [3.524, 3.64, 21.991], [8.776, 7.14, 21.981], [8.777, 7.323, 19.931], [7.325, 8.724, 20.213], [3.567, 8.888, 23.948], [4.938, 8.886, 22.476], [9.834, 8.988, 20.379], [11.3, 5.446, 18.652], [6.379, 5.386, 23.999], [8.818, 8.887, 23.936], [4.814, 6.911, 18.334], [3.73, 10.808, 19.586], [8.967, 3.447, 19.797], [1.125, 8.885, 23.996], [6.05, 3.636, 22.186], [4.333, 1.381, 17.896], [7.526, 10.635, 23.568], [10.19, 8.886, 22.466], [2.579, 4.651, 18.144], [4.8, 2.07, 20.325], [1.874, 2.296, 17.056], [6.05, 7.135, 22.184], [4.937, 5.385, 22.478], [3.524, 10.642, 21.992], [4.709, 5.322, 20.364], [4.314, 5.377, 15.998], [7.29, 6.749, 18.668], [8.579, 0.989, 16.756], [8.805, 5.286, 15.888], [4.283, 2.291, 15.349], [1.084, 6.295, 16.599], [4.822, 3.762, 18.147], [3.175, 7.773, 15.994], [0.594, 9.766, 13.869], [7.291, 3.988, 18.73], [4.368, 0.618, 16.092], [6.952, 1.54, 16.875], [9.785, 0.631, 13.243], [9.472, 4.917, 17.345], [2.609, 8.89, 17.197], [8.885, 10.282, 17.98], [9.03, 0.632, 15.131], [6.381, 8.635, 15.061], [10.486, 7.509, 16.696], [7.124, 5.122, 16.07], [0.784, 8.985, 16.582], [9.52, 2.2, 17.45], [5.785, 0.025, 11.919], [0.71, 0.594, 11.893], [6.797, 8.582, 16.747], [0.647, 2.117, 14.115], [1.818, 4.244, 15.231], [0.698, 3.752, 14.107]]}, "run_times": ["melt and quench of 2 cells with the learned potential PET-MAD, 64 runs (172 atoms): 3,737 to 7,446 s each on 4 vCPUs (AMD EPYC, Intel Xeon).", "r²SCAN relaxation, 128 runs (172 atoms): 113 to 1,363 s each on 16 vCPUs (AMD EPYC, Intel Xeon).", "HSE06 single point, 4 runs (172 atoms): 660 to 1,230 s each on 16 vCPUs (AMD EPYC, Intel Xeon)."]}